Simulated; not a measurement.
{"formula": "Y2Fe2C3", "space_group": "C2/m", "property": "electric field gradients and quadrupole couplings", "method": {"name": "r²SCAN", "program": "dft", "known_error": "In our tests on 74 crystals, none a known magnet or with a U, 83 quadrupole couplings lay typically 10% from the measured ones, but small ones can be far off, and in four salts with nearly degenerate d orbitals Fe's Mössbauer splittings were mostly 1.6 to 3 times too large."}, "notes": ["The gradients are for atoms at rest. Vzz is the tensor's principal value of largest size. A site's number counts its element's sites in the structure's order.", "The gradients are those of the magnetic state, whose order, uneven filling of the orbitals or slight distortion can give a site a gradient or an asymmetry that the structure's symmetry forbids. Where it makes a site's atoms differ, the largest is given.", "The remaining notes are on the crystal's structure and ground state.", "r²SCAN puts the magnetic metals Cr, Fe and Co too low in energy beside many of their compounds, so one that has been made can seem unstable, most of all where that element is among its competing phases."], "caution": "Some of these results are doubtful; see the notes after them.", "values": {"sites": {"Y": {"Vzz_1e21_V_per_m2": 8.68, "asymmetry": 0.07}, "Fe": {"Vzz_1e21_V_per_m2": -1.57, "asymmetry": 0.5}, "C1": {"Vzz_1e21_V_per_m2": -1.66, "asymmetry": 0.51, "Vzz_axis": "towards a neighbouring Fe"}, "C2": {"Vzz_1e21_V_per_m2": 1.56, "asymmetry": 0.38, "Vzz_axis": "at 70° to its shortest bond (to Fe)"}}}, "structure": {"cell": {"a": 10.06, "b": 3.4, "c": 6.106, "beta": 123.85}, "sites": [["Y", "4i", 0.4301, 0, 0.6682], ["Fe", "4i", 0.2017, 0, 0.0842], ["C", "2a", 0, 0, 0], ["C", "4i", 0.1947, 0, 0.7525]], "relaxed_in": "r²SCAN", "starting_structure": "a calculated one from the Open Quantum Materials Database"}, "ground_state": {"method": "r²SCAN", "program": "dft", "energy_above_hull_meV_per_atom": 117, "magnetic_order": "antiferromagnetic"}, "notes_on_the_results": {"notes": ["By Löwdin's projections, C1's p orbital along the axis of Vzz holds 1.16 electrons, and the two across it 1.12 each on average; C2's p orbital along the axis of Vzz holds 1.06 electrons, and the two across it 1.17 each on average. These counts move charge from anions to cations, so they compare only between sites with like neighbours, and to about 0.03 electron. In our tests an imbalance of under 0.2 electron followed the gradient poorly.", "At Y and Fe, a coarser mesh of k-points may change the gradient by up to a quarter, or by 0.04 × 10²¹ V/m² where it is small.", "The remaining notes are on the crystal's structure and ground state.", "DFT often gives a metal weak moments that the real one lacks, so this one's may not be real."]}, "run_times": {"this_property": ["r²SCAN single point with electric field gradients, 2 runs (28 atoms, spin-polarised): 2.1 min (144 k-points) and 2.5 min (320 k-points) on 16 vCPUs (Intel Xeon).", "r²SCAN single point (28 atoms, 320 k-points, spin-polarised): 3.3 min on 16 vCPUs (Intel Xeon).", "Together these used 2.1 vCPU-hours."]}}